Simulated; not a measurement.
{"formula": "RbNaSeO3", "space_group": "P-3m1", "property": "spin–orbit splittings at the band edges", "method": {"name": "r²SCAN with spin–orbit coupling", "program": "dft", "known_error": "In our tests on 11 semiconductors with no atom heavier than tellurium, r²SCAN's split-off energies were typically 5% under the measured ones (in Carrier and Wei, arXiv:cond-mat/0403409), while its gaps are usually too narrow, and its spin splittings have had only one test against measurement (Sakano et al., arXiv:1205.3005)."}, "notes": ["The bands, and so the gap, were made self-consistent with spin–orbit coupling, with no atom moved.", "The crystal has an inversion, which with time reversal keeps every level twofold, so no band's spins are split.", "Coordinates of k are in the reciprocal axes of the conventional cell.", "The remaining notes are on the crystal's structure and ground state.", "The gap in r²SCAN is typically 20 to 30% too narrow, by our tests."], "structure": {"cell": {"a": 5.862, "c": 6.739}, "sites": [["Rb", "2d", "1/3", "2/3", 0.1475], ["Na", "1a", 0, 0, 0], ["Na", "1b", 0, 0, 0.5], ["Se", "2d", "1/3", "2/3", 0.652], ["O", "6i", 0.1812, 0.8188, 0.7577]], "relaxed_in": "r²SCAN", "starting_structure": "a calculated one, made by putting other elements into a structure from the Materials Project or the Crystallography Open Database and relaxing it with the learned potential PET-OMat"}, "values": {"r²SCAN_gap_without_the_coupling_eV": 4.63, "r²SCAN_gap_with_the_coupling_eV": 4.63, "valence_top_at": "near k = (0.17, 0.17, 0.5)", "conduction_bottom_at": "K", "valence_spin_splitting_meV": 0, "valence_spin_splitting_coefficient_α_eV_Å": 0, "conduction_spin_splitting_meV": 0, "conduction_spin_splitting_coefficient_α_eV_Å": 0}, "ground_state": {"method": "r²SCAN", "program": "dft", "energy_above_hull_meV_per_atom": 2, "magnetic_order": "none"}, "notes_on_the_results": {"notes": ["Without the coupling, neither edge is a threefold level that lies clear of the other bands, so no split-off energy is given."]}, "run_times": {"this_property": ["r²SCAN+SOC single point with band energies (12 atoms, 4×4×4 k-mesh, with a search for the band edges over many further k-points): 7 s on 16 vCPUs (AMD EPYC)."]}}